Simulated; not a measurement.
{"formula": "Ba2AgAu4Zn3", "space_group": "P-4m2", "property": "plasma frequency and Fermi velocity", "method": {"name": "r²SCAN", "program": "The DFT code and BoltzTraP2 26.3.1", "known_error": "In our tests on 28 metals, its plasma frequencies missed the measured ones by 13% in the median and were mostly too high, most of all in the magnets Fe and FeSn, at 1.7 and 2.6 times the measured."}, "notes": ["BoltzTraP2 interpolated the bands from 594 irreducible k-points. The sums over the Fermi surface are at 300 K, without spin–orbit coupling. The plasma frequency is Drude's, unscreened. All electrons are taken to have one mean free path λ, which isn't calculated. Correlations that make electrons heavier are left out."], "values": {"plasma_frequency_eV": 4.7, "rms_fermi_velocity_1e5_m_per_s": 7.19, "resistivity_times_mean_free_path_1e-16_ohm_m2": 16.9, "lowest_plasma_frequency_eV": 3.9, "highest_plasma_frequency_eV": 5.05, "resistivity_times_mean_free_path_along_best_axis_1e-16_ohm_m2": 15.0, "resistivity_times_mean_free_path_along_worst_axis_1e-16_ohm_m2": 23.0}, "structure": {"cell": {"a": 4.756, "c": 10.24}, "sites": [["Ba", "2g", 0, 0.5, 0.2528], ["Ag", "1a", 0, 0, 0], ["Au", "1c", 0.5, 0.5, 0.5], ["Au", "1d", 0, 0, 0.5], ["Au", "2g", 0, 0.5, 0.8634], ["Zn", "1b", 0.5, 0.5, 0], ["Zn", "2g", 0, 0.5, 0.61]], "relaxed_in": "r²SCAN", "starting_structure": "a calculated one from the Alexandria database"}, "ground_state": {"method": "r²SCAN", "program": "dft", "energy_above_hull_meV_per_atom": 30, "magnetic_order": "none"}, "notes_on_the_results": {"notes": ["The plasma frequency is 5.05 eV in the ab plane and 3.90 along c, with a root mean square of 4.70. On their own k-mesh, these sums have 0.38 states per eV and atom at the Fermi level.", "The resistivity times λ is 15.0 × 10⁻¹⁶ Ω m² in the ab plane and 23.0 along c, with a harmonic mean of 16.9."]}, "run_times": {"this_property": ["r²SCAN single point with band energies (10 atoms, 192 k-points, bands at 40 k-points): 31 s on 4 vCPUs (AMD EPYC).", "r²SCAN single point with band energies, 6 runs (10 atoms, 192 k-points): from 19 s (bands at 105 k-points) to 46 s (bands at 320 k-points) on 16 vCPUs (AMD EPYC), summing to 3.3 min.", "BoltzTraP2, band interpolation and Boltzmann transport, 4 runs (10 atoms, 7 bands): from 6 s (105 irreducible k-points) to 8 s (228 irreducible k-points) on 4 vCPUs (AMD EPYC), summing to 28 s.", "Together these used 56 vCPU-minutes."]}}